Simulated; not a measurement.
{"subject": "A step of wet etching: the Si–C bond of Si(OH)₃–CH₂SiH₃, attacked in water by HF₂⁻, with 2 further water molecules", "context": "The cluster is a free molecule that stands for one site of SiC or SiCO, with no lattice to hold it. The etchant is met in buffered and dilute HF. Clusters and etchants are crossed systematically, so this needn't be a workable etch, and one step's rate isn't a film's etch rate.", "cluster_smiles": "O[Si:1](O)(O)[CH2:2][SiH3]", "etchant_smiles": "[F-:3].F", "numbered_atoms": "1 is the centre, 2 leaves it, and 3 or an atom like it attacks. Protons on N, O, S and halogens are free to move, so the names are of the starting forms.", "total_charge": -1, "method": {"search": "A learned potential (OrbMol-v2), with a correction for the solvent that we fitted to DFT, searched at random for the complexes, intermediates and saddles, with protons passing directly or by way of the other molecules. It kept only paths on which the named etchant breaks the named bond, though a water may bind the centre too, and which leave the cluster's other bonds whole. So an attack by another of the molecules, on another bond or on a capping group may be faster. Most of that search ran on a quicker network that we taught to copy the potential, which then refined the lowest. All structures are closed shells, so no path by way of radicals, or of the solid's own electrons and holes, was searched.", "structures_and_vibrations": "B3LYP-D4 in PySCF, in a C-PCM continuum of water with SMD's radii (but at least 2 Å for metals), then converged the lowest candidates, followed each saddle downhill to both its ends by relaxations in short steps, and gave the vibrations, by differences of its forces. Its basis is def2-SVP on H to F, and def2-TZVP on heavier atoms without the main groups' f functions, with diffuse functions on N, chalcogens and halogens. Every structure, vibration and energy here is from DFT or beyond. ", "energies": "Final energies are single points by PySCF, in the def2-TZVPD basis with density fitting, in SMD's continuum of water at 25 °C, with SMD18's radii for Br and I and at least 2 Å for each metal. Elements past Kr have def2's scalar-relativistic core potentials, and there is no other relativity, no spin–orbit coupling and no counterpoise correction. The second continuum is C-PCM, with 1.2 times the van der Waals radii (1.32 Å for H, and at least 2.4 Å for metals) and no surface tensions. The values in a vacuum are on the same structures. There most ions with two or more negative charges don't bind their last electrons, which only the basis holds in. CCSD(T) is a composite estimate of its basis limit in a vacuum, with ωB97M-V's solvation energy added: Hartree–Fock in quadruple zeta, MP2's correlation extrapolated from triple and quadruple zeta (both by PySCF), and Psi4's DLPNO-CCSD(T) less its local MP2 in triple zeta, with its normal cut-offs, but for a tight one on pairs and looser ones on triples. The bases are jun-cc-pV(n+d)Z for H, B to F and Al to Cl, cc-pwCVnZ for the d block, and aug-cc-pwCVnZ less its highest diffuse shell for the heavier p block, with core potentials from Cu on. The d block's outer cores and the heavier p block's d shells are correlated, and other cores are frozen. On 14 small reactions of ours, the local approximation was 0.014 eV (0.6% of their mean size) from canonical CCSD(T) on average, and at most 0.04 eV (3%), and bound every complex a little too weakly.", "charges_and_bond_orders": "Charges, Wiberg's bond orders (both in intrinsic atomic orbitals) and frontier levels are ωB97M-V's in SMD. Atoms are numbered by their lines in that point's own structure, and angles are in degrees.", "free_energies": "A free energy adds to each method's energy the zero-point and thermal terms of a rigid rotor and harmonic oscillator, with Grimme's free-rotor entropy for soft modes, at 1 mol/L. Each state is the lowest arrangement that was found for it, with no symmetry number or entropy of conformers, so values are for one bond. Changes of conformer and of hydrogen bonds, the moves of protons away from an intermediate's centre or within the reactants' and products' complexes, and a metal's uptake of water are all taken to be fast.", "barriers_and_rates": "The barrier is the largest rise in free energy along the path, from the separate reactants, their complex, or any intermediate that is reached before that rise's top. B3LYP-D4, with estimated thermal terms, judges which minima off the path are so reached. But where such a minimum seemed deep enough to raise the barrier, and its way in lay within about 30 kJ/mol of that top, ωB97M-V at 25 °C settles it for all methods. Every method's barrier is along the path that is lowest by ωB97M-V, which needn't be its own lowest. Rates are Eyring's, with no tunnelling or recrossing. The continuum is that of pure water at 25 °C at every temperature, which is a rough stand-in for a hot or concentrated bath, and its own entropy is counted in the energy. Bringing molecules together costs a gas's entropy here, so a barrier from the separate reactants probably grows too fast with temperature, by roughly 15 kJ/mol in 100 K, and these rates give no reliable activation energy."}, "known_errors": "These calculations missed their check against measurements, in every method. On 31 measured rates of molecules in water, ωB97M-V's barriers are 13 kJ/mol (17%) off on average, which is over a hundredfold in rate. It orders 49 of 53 clearly different pairs of molecules' rates rightly, but its differences are about as far off as the measured ones are large. Against 19 etch rates of Si, Ge and their compounds, each taken as one site's barrier, it's 27 kJ/mol (30%) off, and orders only 16 of 21 clear pairs rightly, so it doesn't predict selectivities. Its 22 activation energies are 30 kJ/mol (51%) too low on average. No molecule tested an oxidation, fluoride's attack on Si, or any bond of Si or Ge but Si–O, and nothing tested HfO₂, ZrO₂, a low-k film or any III–V compound but AlN. In our own tests, three new searches in place of the one, with an earlier and less thorough way of following them up, moved 102 barriers by 4 kJ/mol (6%) on average, 13 of them by over 10, and by at most 26. Converging and vibrating the structures again in a triple-zeta basis on every atom moved 21 smaller cases' barriers by 1.2 kJ/mol (1.4%) on average, and by at most 4. The forces leave out the grid's response. Adding it, on a finer grid, moved 34 structures' free energies by 0.3 kJ/mol on average (0.4% of a typical barrier), and by at most 3.", "separate_reactants": {"about": "The zero of every level is the cluster alone at 1 mol/L, and the etchant together with its waters at 1 mol/L, each in the continuum. The etchant's waters are arranged as in a further search, for forms with fewer hydrogen bonds, whose softer vibrations lower the free energy. ", "cluster": {"centre": "Si2", "centre's_charge": 1.86, "centre's_neighbours": [{"atoms": "Si2–C5", "group": "CH₂(Si), which leaves", "length_ang": 1.842, "bond_order": 0.78, "charge": -1.14}, {"atoms": "Si2–O1", "group": "OH", "length_ang": 1.65, "bond_order": 0.75, "charge": -0.92, "hydrogen_bonds_accepted": 0, "angle_from_the_leaving_atom": 107}, {"atoms": "Si2–O3", "group": "OH", "length_ang": 1.645, "bond_order": 0.75, "charge": -0.92, "hydrogen_bonds_accepted": 0, "angle_from_the_leaving_atom": 108}, {"atoms": "Si2–O4", "group": "OH", "length_ang": 1.652, "bond_order": 0.75, "charge": -0.91, "hydrogen_bonds_accepted": 0, "angle_from_the_leaving_atom": 115}], "highest_filled_eV": -10.857, "lowest_empty_eV": 0.716}, "etchant_with_its_waters": {"molecules": "HF₂⁻ + 2 H₂O", "highest_filled_eV": -11.267, "imaginary_modes_counted_as_real_per_cm": ["16i", "4i"]}}, "mechanism": "associative: the centre takes a new group, and the bond breaks afterwards", "lowest_path_found": [{"point": "the reactants' complex", "molecules": "Si₂CH₈O₃ + HF₂⁻ + 2 H₂O", "free_energy_at_25_C_kJ_per_mol": {"ωB97M-V": 16.2, "PBE0-D3(BJ)": 12.4, "r²SCAN-D4": 7.1, "LC-ωPBE-D3(BJ)": 21.1, "CCSD(T)": 19.7, "ωB97M-V in C-PCM": 13.0}, "energy_without_thermal_terms_by_ωB97M-V_kJ_per_mol": -54.9, "centre": "Si2", "centre's_charge": 1.82, "centre's_neighbours": [{"atoms": "Si2–C5", "group": "CH₂(Si), which leaves", "length_ang": 1.847, "bond_order": 0.79, "charge": -1.13}, {"atoms": "Si2–O1", "group": "OH", "length_ang": 1.648, "bond_order": 0.75, "charge": -0.95, "hydrogen_bonds_accepted": 0, "angle_from_the_leaving_atom": 108}, {"atoms": "Si2–O3", "group": "OH", "length_ang": 1.648, "bond_order": 0.76, "charge": -0.94, "hydrogen_bonds_accepted": 0, "angle_from_the_leaving_atom": 110}, {"atoms": "Si2–O4", "group": "OH", "length_ang": 1.647, "bond_order": 0.75, "charge": -0.95, "hydrogen_bonds_accepted": 0, "angle_from_the_leaving_atom": 107}]}, {"point": "saddle 1", "what": "Between the two ends of its descents, Si2–F7 forms.", "unstable_mode_per_cm": "148i", "that_mode_mostly_changes": ["Si2–F7"], "free_energy_at_25_C_kJ_per_mol": {"ωB97M-V": 62.5, "PBE0-D3(BJ)": 68.0, "r²SCAN-D4": 59.5, "LC-ωPBE-D3(BJ)": 69.9, "CCSD(T)": 68.0, "ωB97M-V in C-PCM": 63.0}, "energy_without_thermal_terms_by_ωB97M-V_kJ_per_mol": -10.3, "centre": "Si2", "centre's_charge": 1.82, "centre's_neighbours": [{"atoms": "Si2–C5", "group": "CH₂(Si), which leaves", "length_ang": 1.857, "bond_order": 0.76, "charge": -1.12}, {"atoms": "Si2–O1", "group": "OH", "length_ang": 1.66, "bond_order": 0.74, "charge": -0.92, "hydrogen_bonds_accepted": 0, "angle_from_the_leaving_atom": 120}, {"atoms": "Si2–O3", "group": "OH", "length_ang": 1.654, "bond_order": 0.75, "charge": -0.92, "hydrogen_bonds_accepted": 0, "angle_from_the_leaving_atom": 118}, {"atoms": "Si2–O4", "group": "OH", "length_ang": 1.718, "bond_order": 0.6, "charge": -0.85, "hydrogen_bonds_accepted": 1, "angle_from_the_leaving_atom": 99}, {"atoms": "Si2–F7", "group": "F", "length_ang": 2.263, "bond_order": 0.19, "charge": -0.67, "hydrogen_bonds_accepted": 2, "angle_from_the_leaving_atom": 84}]}, {"point": "intermediate 1", "what": "an adduct", "molecules": "Si₂CH₈O₃F⁻ + HF + 2 H₂O", "free_energy_at_25_C_kJ_per_mol": {"ωB97M-V": 42.8, "PBE0-D3(BJ)": 46.9, "r²SCAN-D4": 37.0, "LC-ωPBE-D3(BJ)": 49.0, "CCSD(T)": 45.2, "ωB97M-V in C-PCM": 42.7}, "energy_without_thermal_terms_by_ωB97M-V_kJ_per_mol": -32.1, "centre": "Si2", "centre's_charge": 1.82, "centre's_neighbours": [{"atoms": "Si2–C5", "group": "CH₂(Si), which leaves", "length_ang": 1.876, "bond_order": 0.74, "charge": -1.12}, {"atoms": "Si2–O1", "group": "OH", "length_ang": 1.691, "bond_order": 0.68, "charge": -0.88, "hydrogen_bonds_accepted": 1, "angle_from_the_leaving_atom": 121}, {"atoms": "Si2–O3", "group": "OH", "length_ang": 1.827, "bond_order": 0.47, "charge": -0.81, "hydrogen_bonds_accepted": 1, "angle_from_the_leaving_atom": 93}, {"atoms": "Si2–O4", "group": "OH", "length_ang": 1.691, "bond_order": 0.69, "charge": -0.88, "hydrogen_bonds_accepted": 1, "angle_from_the_leaving_atom": 119}, {"atoms": "Si2–F7", "group": "F", "length_ang": 1.75, "bond_order": 0.47, "charge": -0.67, "hydrogen_bonds_accepted": 0, "angle_from_the_leaving_atom": 93}]}, {"point": "saddle 2", "what": "Between the two ends of its descents, Si2–C5 breaks and H11 moves from O1 to C5.", "unstable_mode_per_cm": "295i", "that_mode_mostly_changes": ["C5–H11"], "free_energy_at_25_C_kJ_per_mol": {"ωB97M-V": 157.5, "PBE0-D3(BJ)": 154.4, "r²SCAN-D4": 145.8, "LC-ωPBE-D3(BJ)": 175.8, "CCSD(T)": 157.5, "ωB97M-V in C-PCM": 149.6}, "energy_without_thermal_terms_by_ωB97M-V_kJ_per_mol": 90.2, "centre": "Si2", "centre's_charge": 1.96, "centre's_neighbours": [{"atoms": "Si2–C5", "group": "CH₂(Si), which leaves", "length_ang": 2.866, "bond_order": 0.13, "charge": -1.23}, {"atoms": "Si2–O1", "group": "OH", "length_ang": 1.63, "bond_order": 0.78, "charge": -0.95, "hydrogen_bonds_accepted": 0, "angle_from_the_leaving_atom": 71}, {"atoms": "Si2–O3", "group": "OH", "length_ang": 1.65, "bond_order": 0.71, "charge": -0.88, "hydrogen_bonds_accepted": 1, "angle_from_the_leaving_atom": 82}, {"atoms": "Si2–O4", "group": "OH", "length_ang": 1.647, "bond_order": 0.72, "charge": -0.88, "hydrogen_bonds_accepted": 1, "angle_from_the_leaving_atom": 85}, {"atoms": "Si2–F8", "group": "F", "length_ang": 1.622, "bond_order": 0.6, "charge": -0.6, "hydrogen_bonds_accepted": 0, "angle_from_the_leaving_atom": 174}], "other_changing_bonds": [{"atoms": "C5–H11", "length_ang": 1.88, "bond_order": 0.14}]}, {"point": "the products' complex", "molecules": "SiH₃O₃F + SiCH₆ + F⁻ + 2 H₂O", "free_energy_at_25_C_kJ_per_mol": {"ωB97M-V": -73.9, "PBE0-D3(BJ)": -68.7, "r²SCAN-D4": -84.5, "LC-ωPBE-D3(BJ)": -63.4, "CCSD(T)": -73.8, "ωB97M-V in C-PCM": -73.3}, "energy_without_thermal_terms_by_ωB97M-V_kJ_per_mol": -140.4, "centre": "Si2", "centre's_charge": 1.99, "centre's_neighbours": [{"atoms": "Si2–C5", "group": "CH₃(Si), which leaves", "length_ang": 4.243, "bond_order": 0, "charge": -0.88}, {"atoms": "Si2–O1", "group": "OH", "length_ang": 1.611, "bond_order": 0.81, "charge": -0.96, "hydrogen_bonds_accepted": 0}, {"atoms": "Si2–O3", "group": "OH", "length_ang": 1.619, "bond_order": 0.79, "charge": -0.94, "hydrogen_bonds_accepted": 0}, {"atoms": "Si2–O4", "group": "OH", "length_ang": 1.632, "bond_order": 0.75, "charge": -0.92, "hydrogen_bonds_accepted": 0}, {"atoms": "Si2–F7", "group": "F", "length_ang": 1.619, "bond_order": 0.6, "charge": -0.6, "hydrogen_bonds_accepted": 0}]}], "barrier": {"at_25_C_kJ_per_mol": {"ωB97M-V": 157.5, "PBE0-D3(BJ)": 154.4, "r²SCAN-D4": 145.8, "LC-ωPBE-D3(BJ)": 175.8, "CCSD(T)": 157.5, "ωB97M-V in C-PCM": 149.6}, "range_over_the_methods_kJ_per_mol": 30.0, "that_range_as_percent_of_ωB97M-V's_barrier": 19, "by_ωB97M-V_it_runs": "from the separate reactants to saddle 2", "its_parts_by_ωB97M-V_kJ_per_mol": {"energy_in_a_vacuum": -13.9, "the_continuum": 104.1, "zero_point_energy": 8.2, "thermal_enthalpy": -4.2, "minus_T_times_entropy": 63.3}, "the_same_rise_by_the_structures'_B3LYP-D4_kJ_per_mol": 176.7}, "rates": [{"celsius": 25, "barrier_by_ωB97M-V_kJ_per_mol": 157.5, "log10_of_the_rate_per_second_with_1_mol_per_L_of_etchant": {"ωB97M-V": -14.8, "PBE0-D3(BJ)": -14.3, "r²SCAN-D4": -12.8, "LC-ωPBE-D3(BJ)": -18.0, "CCSD(T)": -14.8, "ωB97M-V in C-PCM": -13.4}, "log10_of_the_dilute_rate_constant_from_the_separate_reactants_by_ωB97M-V_L_per_mol_s": -14.8}, {"celsius": 80, "barrier_by_ωB97M-V_kJ_per_mol": 169.2, "log10_of_the_rate_per_second_with_1_mol_per_L_of_etchant": {"ωB97M-V": -12.2, "PBE0-D3(BJ)": -11.7, "r²SCAN-D4": -10.4, "LC-ωPBE-D3(BJ)": -14.9, "CCSD(T)": -12.2, "ωB97M-V in C-PCM": -11.0}}], "another_path": {"mechanism": "dissociative: the bond breaks before the new group binds", "points": ["the reactants' complex", {"point": "saddle 3", "what": "Between the two ends of its descents, Si2–C5 breaks, H12 moves from O3 to F8, H13 moves from O4 to F7 and H19 moves from F8 to C5.", "unstable_mode_per_cm": "543i", "that_mode_mostly_changes": ["F8–H19", "C5–H19"], "free_energy_at_25_C_kJ_per_mol": {"ωB97M-V": 185.5, "PBE0-D3(BJ)": 176.3, "r²SCAN-D4": 160.9, "LC-ωPBE-D3(BJ)": 186.4, "CCSD(T)": 196.5, "ωB97M-V in C-PCM": 187.6}, "energy_without_thermal_terms_by_ωB97M-V_kJ_per_mol": 117.8, "centre": "Si2", "centre's_charge": 1.9, "centre's_neighbours": [{"atoms": "Si2–C5", "group": "CH₃(Si), which leaves", "length_ang": 1.964, "bond_order": 0.48, "charge": -1.11}, {"atoms": "Si2–O1", "group": "OH", "length_ang": 1.621, "bond_order": 0.81, "charge": -0.92, "hydrogen_bonds_accepted": 0, "angle_from_the_leaving_atom": 108}, {"atoms": "Si2–O3", "group": "OH", "length_ang": 1.646, "bond_order": 0.73, "charge": -0.9, "hydrogen_bonds_accepted": 1, "angle_from_the_leaving_atom": 106}, {"atoms": "Si2–O4", "group": "OH", "length_ang": 1.596, "bond_order": 0.88, "charge": -0.96, "hydrogen_bonds_accepted": 0, "angle_from_the_leaving_atom": 108}], "other_changing_bonds": [{"atoms": "O4–H13", "length_ang": 1.064, "bond_order": 0.59}, {"atoms": "C5–H19", "length_ang": 1.271, "bond_order": 0.52}, {"atoms": "F7–H13", "length_ang": 1.344, "bond_order": 0.25}, {"atoms": "F8–H12", "length_ang": 2.004, "bond_order": 0.04}, {"atoms": "F8–H19", "length_ang": 1.317, "bond_order": 0.26}]}, {"point": "intermediate 2", "what": "an intermediate with the bond broken and nothing in its place", "molecules": "SiHO₃⁻ + SiCH₆ + 2 HF + 2 H₂O", "free_energy_at_25_C_kJ_per_mol": {"ωB97M-V": 144.3, "PBE0-D3(BJ)": 132.9, "r²SCAN-D4": 121.2, "LC-ωPBE-D3(BJ)": 150.7, "CCSD(T)": 149.7, "ωB97M-V in C-PCM": 138.8}, "energy_without_thermal_terms_by_ωB97M-V_kJ_per_mol": 83.9, "centre": "Si2", "centre's_charge": 1.85, "centre's_neighbours": [{"atoms": "Si2–C5", "group": "CH₃(Si), which leaves", "length_ang": 3.806, "bond_order": 0, "charge": -0.89}, {"atoms": "Si2–O1", "group": "O", "length_ang": 1.562, "bond_order": 1.05, "charge": -1.04, "hydrogen_bonds_accepted": 1, "angle_from_the_leaving_atom": 137}, {"atoms": "Si2–O3", "group": "OH", "length_ang": 1.614, "bond_order": 0.81, "charge": -0.93, "hydrogen_bonds_accepted": 0, "angle_from_the_leaving_atom": 74}, {"atoms": "Si2–O4", "group": "O", "length_ang": 1.57, "bond_order": 1.0, "charge": -1.01, "hydrogen_bonds_accepted": 2, "angle_from_the_leaving_atom": 77}]}, {"point": "saddle 4", "what": "Between the two ends of its descents, Si2–F7 forms, H20 moves from O9 to O4, H22 moves from O10 to O9 and H23 moves from F7 to O10.", "unstable_mode_per_cm": "87i", "that_mode_mostly_changes": ["Si2–F7"], "free_energy_at_25_C_kJ_per_mol": {"ωB97M-V": 166.8, "PBE0-D3(BJ)": 164.2, "r²SCAN-D4": 148.8, "LC-ωPBE-D3(BJ)": 178.9, "CCSD(T)": 175.0, "ωB97M-V in C-PCM": 163.7}, "energy_without_thermal_terms_by_ωB97M-V_kJ_per_mol": 102.4, "centre": "Si2", "centre's_charge": 1.82, "centre's_neighbours": [{"atoms": "Si2–C5", "group": "CH₃(Si), which leaves", "length_ang": 3.914, "bond_order": 0, "charge": -0.89}, {"atoms": "Si2–O1", "group": "O", "length_ang": 1.566, "bond_order": 1.0, "charge": -1.03, "hydrogen_bonds_accepted": 2, "angle_from_the_leaving_atom": 70}, {"atoms": "Si2–O3", "group": "OH", "length_ang": 1.628, "bond_order": 0.77, "charge": -0.89, "hydrogen_bonds_accepted": 0, "angle_from_the_leaving_atom": 69}, {"atoms": "Si2–O4", "group": "O", "length_ang": 1.549, "bond_order": 1.17, "charge": -1.09, "hydrogen_bonds_accepted": 1, "angle_from_the_leaving_atom": 134}, {"atoms": "Si2–F7", "group": "FH", "length_ang": 2.835, "bond_order": 0.06, "charge": -0.57, "hydrogen_bonds_accepted": 0, "angle_from_the_leaving_atom": 136}], "other_changing_bonds": [{"atoms": "F7–H23", "length_ang": 1.015, "bond_order": 0.56}, {"atoms": "O10–H23", "length_ang": 1.424, "bond_order": 0.26}]}, "the products' complex"], "barrier_at_25_C_kJ_per_mol": {"ωB97M-V": 185.5, "PBE0-D3(BJ)": 176.3, "r²SCAN-D4": 160.9, "LC-ωPBE-D3(BJ)": 186.4, "CCSD(T)": 196.5, "ωB97M-V in C-PCM": 187.6}}, "net_reaction": {"about": "That bond's reaction with the neutral reagent, between separate molecules in the continuum with no explicit water, each at 1 mol/L but for water, which is pure. Against eight measured equilibria, ωB97M-V's net reactions are 28 kJ/mol (109%) too favourable for the four in which HF replaces a borate's OH, and 6 (47%) off on average for the rest. Against the NBS tables (Wagman et al., J. Phys. Chem. Ref. Data 11, Suppl. 2, 1982), ωB97M-V in SMD hydrates a lone HF 14 kJ/mol (43%) too weakly, and a water 4 kJ/mol (16%) too strongly, which by itself makes the side with HF too high.", "smiles": "F + O[Si](O)(O)C[SiH3] >> C[SiH3] + O[Si](O)(O)F", "free_energy_at_25_C_kJ_per_mol": {"ωB97M-V": -129.9, "PBE0-D3(BJ)": -123.0, "r²SCAN-D4": -136.6, "LC-ωPBE-D3(BJ)": -122.5, "CCSD(T)": -131.2, "ωB97M-V in C-PCM": -133.5}, "energy_without_thermal_terms_by_ωB97M-V_kJ_per_mol": -122.9}, "other_saddles_or_held_points": {"about": "These are the structures' own B3LYP-D4 energies, with no thermal terms, above the reactants' complex. None is on the paths above.", "list": [{"between": ["the reactants' complex", "an adduct"], "is_a_saddle": true, "energy_kJ_per_mol": 79.4, "changing_bonds_ang": ["Si–F 2.44", "O–H 1.44", "F–H 1.00"]}, {"between": ["the products' complex", "an intermediate with the bond broken and nothing in its place"], "is_a_saddle": false, "energy_kJ_per_mol": 137.6, "changing_bonds_ang": ["Si–F 3.28"]}, {"between": ["the reactants' complex", "an intermediate with the bond whole"], "is_a_saddle": true, "energy_kJ_per_mol": 164.2, "changing_bonds_ang": ["C–H 1.31", "O–H 1.36"]}, {"between": ["an intermediate with the bond whole", "an intermediate with the bond broken and nothing in its place"], "is_a_saddle": true, "energy_kJ_per_mol": 173.2, "changing_bonds_ang": ["Si–C 2.41", "O–H 1.21", "O–H 1.05", "F–H 1.36", "O–H 1.45", "O–H 1.06"]}, {"between": ["intermediate 2", "an intermediate with the bond whole"], "is_a_saddle": true, "energy_kJ_per_mol": 185.1, "changing_bonds_ang": ["Si–C 2.02", "O–H 1.06", "F–H 2.36", "F–H 1.35"]}]}, "starts_in_the_search": 7467, "series": ["Si–CH₂SiH₃, with OH or F on the centre, in which what changes is the number of F groups on the centre", "Si(OH)₃ bound to a bridging C, in which what changes is the group that leaves", "Si(OH)–CH₂SiH₃, with OH or CH₂SiH₃ on the centre, in which what changes is the number of CH₂SiH₃ groups on the centre", "Si(OH)₃ bound to SiH₃ through a bridge, in which what changes is the bridge", "Si(OH)₃–CH₂SiH₃ with each etchant"], "structures_ang": {"the separate cluster": ["O -1.089 -1.054 -1.231", "Si 0.405 -0.538 -0.759", "O 1.176 -1.625 0.206", "O 1.382 -0.367 -2.080", "C 0.154 1.007 0.211", "Si -0.851 0.900 1.792", "H -1.162 -1.797 -1.848", "H 1.518 -2.446 -0.178", "H 1.048 0.132 -2.840", "H -0.332 1.747 -0.449", "H 1.149 1.413 0.467", "H -0.219 -0.029 2.763", "H -0.950 2.239 2.430", "H -2.228 0.418 1.516"], "the reactants' complex": ["O 0.770 0.375 1.166", "Si -0.215 0.912 -0.042", "O -1.793 0.736 0.399", "O 0.081 0.108 -1.449", "C 0.150 2.699 -0.337", "Si 1.882 3.147 -0.887", "F 0.790 -3.595 0.514", "F 0.267 -2.044 2.134", "O -2.333 -1.583 1.719", "O -0.597 -2.518 -1.551", "H 0.617 -0.526 1.544", "H -2.053 -0.102 0.862", "H -0.162 -0.852 -1.508", "H -0.554 3.074 -1.102", "H -0.066 3.255 0.592", "H 2.895 2.708 0.109", "H 2.215 2.513 -2.190", "H 2.017 4.619 -1.052", "H 0.565 -2.888 1.278", "H -2.653 -2.269 1.112", "H -1.403 -1.841 1.928", "H -0.344 -2.947 -2.383", "H -0.077 -2.979 -0.855"], "saddle 1": ["O 1.051 1.865 -1.573", "Si 0.872 0.368 -0.876", "O 1.876 0.019 0.392", "O 1.714 -0.532 -2.073", "C -0.770 -0.494 -0.968", "Si -1.072 -1.760 0.373", "F -0.183 1.685 0.632", "F 1.282 -2.799 -2.890", "O 1.105 1.302 2.818", "O -2.744 1.806 1.171", "H 0.639 2.542 -1.012", "H 1.687 0.419 1.265", "H 2.657 -0.332 -2.178", "H -0.850 -1.009 -1.940", "H -1.584 0.245 -0.919", "H -1.033 -1.150 1.727", "H -2.407 -2.398 0.206", "H -0.052 -2.841 0.330", "H 1.448 -1.878 -2.545", "H 0.478 1.544 2.083", "H 0.616 0.674 3.371", "H -1.777 1.732 0.958", "H -2.953 0.991 1.650"], "intermediate 1": ["O 0.360 0.768 1.164", "Si 0.866 -0.166 -0.153", "O -0.642 0.455 -0.977", "O 1.801 0.536 -1.376", "C 0.343 -1.959 -0.329", "Si -0.713 -2.594 1.073", "F 2.317 -0.592 0.726", "F -1.266 2.728 -0.995", "O -2.215 1.040 2.095", "O 1.287 3.230 -1.962", "H 0.974 0.728 1.910", "H -0.766 0.114 -1.874", "H 2.751 0.395 -1.247", "H 1.237 -2.602 -0.382", "H -0.231 -2.108 -1.259", "H -1.016 -4.043 0.912", "H -0.034 -2.426 2.386", "H -2.015 -1.878 1.143", "H -0.978 1.669 -0.974", "H -2.665 0.224 1.831", "H -1.302 0.937 1.738", "H 0.360 3.248 -1.649", "H 1.545 2.295 -1.801"], "saddle 2": ["O -1.129 0.579 2.345", "Si -0.864 0.663 0.739", "O 0.160 1.833 0.187", "O -0.786 -0.751 -0.103", "C 1.521 -0.258 2.035", "Si 1.567 -2.063 2.215", "F -3.125 -0.398 -3.686", "F -2.257 1.246 0.148", "O -0.838 -0.374 -2.862", "O 0.168 2.149 -2.597", "H -0.202 0.237 2.601", "H 1.071 1.728 0.508", "H -0.126 -1.403 0.193", "H 1.915 0.263 2.928", "H 2.121 0.064 1.163", "H 2.873 -2.810 2.318", "H 0.910 -2.715 1.026", "H 0.788 -2.535 3.402", "H 0.185 2.155 -1.614", "H -0.483 0.554 -2.863", "H -2.179 -0.378 -3.333", "H -0.464 2.843 -2.840", "H -0.828 -0.628 -1.911"], "the products' complex": ["O 0.691 1.939 -0.605", "Si 1.251 1.920 0.906", "O 0.428 0.953 1.910", "O 2.848 1.592 0.957", "C 0.038 -1.798 -0.739", "Si 1.315 -2.326 0.517", "F 1.210 3.426 1.498", "F -1.743 1.595 -1.037", "O -2.099 0.467 1.253", "O -2.172 -0.085 -2.999", "H -0.304 1.810 -0.799", "H -0.535 0.753 1.719", "H 3.142 0.706 0.698", "H 0.475 -1.779 -1.750", "H -0.813 -2.498 -0.742", "H 2.475 -1.393 0.527", "H 0.747 -2.369 1.889", "H 1.841 -3.682 0.201", "H -0.342 -0.793 -0.508", "H -2.073 0.904 0.353", "H -2.726 0.988 1.777", "H -2.001 0.544 -2.248", "H -1.653 -0.872 -2.778"], "saddle 3": ["O 1.491 -0.319 -1.809", "Si 0.667 0.633 -0.788", "O 1.425 0.920 0.644", "O 0.326 2.004 -1.531", "C -1.030 -0.254 -0.349", "Si -2.252 -1.564 0.371", "F -0.868 3.775 -0.418", "F 0.626 -1.675 1.041", "O 2.231 -2.681 -0.775", "O -0.017 3.115 1.986", "H 1.835 -1.201 -1.498", "H 1.488 0.127 1.210", "H -0.207 2.789 -1.049", "H -1.307 -0.393 -1.409", "H -1.506 0.644 0.081", "H -3.586 -1.187 -0.147", "H -1.868 -2.903 -0.118", "H -2.231 -1.488 1.845", "H -0.215 -0.973 0.310", "H 3.149 -2.699 -0.465", "H 1.688 -2.460 0.023", "H -0.379 3.428 1.115", "H 0.544 2.361 1.731"], "intermediate 2": ["O 0.450 -2.429 -1.786", "Si -0.135 -1.356 -0.813", "O 0.068 -1.650 0.761", "O -1.267 -0.343 -1.209", "C 1.034 1.914 0.745", "Si 2.141 0.803 -0.242", "F -2.106 0.161 -3.390", "F 1.967 -4.188 -1.294", "O -1.386 -0.345 2.539", "O -2.567 1.150 0.604", "H -1.730 -0.071 -2.457", "H -0.458 -1.139 1.449", "H 1.297 -3.404 -1.493", "H 1.643 2.683 1.248", "H 0.488 1.343 1.510", "H 3.049 -0.037 0.570", "H 2.887 1.501 -1.315", "H 1.295 -0.191 -1.027", "H -2.089 0.638 -0.104", "H 0.306 2.417 0.090", "H -0.836 0.209 3.114", "H -1.859 0.290 1.940", "H -2.195 2.044 0.560"], "saddle 4": ["O 0.951 0.241 -0.219", "Si -0.281 0.013 0.721", "O -1.262 1.311 0.811", "O -0.532 -1.221 1.622", "C -1.496 1.067 -2.847", "Si -2.337 -0.347 -1.977", "F 1.374 1.125 2.736", "F 1.626 2.248 -1.319", "O 1.663 -2.628 2.270", "O 2.958 -0.322 1.593", "H 1.310 1.386 -0.838", "H -2.033 1.254 1.398", "H 2.487 -0.209 0.733", "H -1.362 1.919 -2.165", "H -2.105 1.397 -3.704", "H -2.543 -1.516 -2.871", "H -1.483 -0.859 -0.852", "H -3.635 0.040 -1.372", "H -0.508 0.757 -3.221", "H 0.803 -2.164 2.061", "H 1.631 -2.809 3.221", "H 2.676 -1.227 1.891", "H 2.098 0.543 2.329"]}, "run_times": ["search by a learned potential (OrbMol-v2) plus a model of solvation, 3 runs (9 to 23 atoms): 36 to 1,205 s each on 16 vCPUs (AMD EPYC).", "convergence of saddles, with the descents to their ends, by B3LYP-D4 in C-PCM water, in PySCF, 14 runs (23 atoms): 74 to 741 s each on 8 vCPUs (AMD EPYC, Intel Xeon).", "relaxation of the lowest candidates by B3LYP-D4 in C-PCM water, in PySCF, 4 runs (23 atoms): 128 to 298 s each on 8 vCPUs (AMD EPYC, Intel Xeon).", "vibrations by B3LYP-D4 in C-PCM water, in PySCF, 8 runs (23 atoms): 431 to 737 s each on 16 vCPUs (AMD EPYC, Intel Xeon).", "def2-TZVPD single points in PySCF, in four functionals in SMD water, and in ωB97M-V also in C-PCM and a vacuum, 15 runs (2 to 23 atoms): 11 to 998 s each on 4 vCPUs (AMD EPYC, Intel Xeon).", "relaxation of the lowest candidates by B3LYP-D4 in C-PCM water, in PySCF, 5 runs (2 to 14 atoms): 12 to 429 s each on 4 vCPUs (AMD EPYC, Intel Xeon).", "vibrations by B3LYP-D4 in C-PCM water, in PySCF, 5 runs (2 to 14 atoms): 7 to 440 s each on 4 vCPUs (AMD EPYC, Intel Xeon).", "search by a learned potential (OrbMol-v2) plus a model of solvation, 3 runs (2 to 8 atoms): 11 to 142 s each on 4 vCPUs (AMD EPYC, Intel Xeon)."]}